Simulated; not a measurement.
{"title": "A matched pair for the selective deposition of HfO₂: Hf(NEtMe)₄, with no inhibitor, on Cu(111) and on dried SiO₂", "precursor": "Hf(NEtMe)₄ [tetrakis(ethylmethylamido)hafnium]", "series": ["Selective deposition: each precursor, with no inhibitor, on two surfaces. The first is bare Cu(111), and the second is dried amorphous SiO₂, with strained, exposed Si and 1.4 free OH per nm²", "Selective deposition: Hf(NEtMe)₄ [tetrakis(ethylmethylamido)hafnium], with no inhibitor, on two surfaces. The first is bare Cu(111), and the second is each member in turn"], "method": "Plane-wave PAW DFT, on periodic slabs. Learned potentials quenched any glass and proposed the poses and paths, and r²SCAN+rVV10 refined the lowest, so it gives the structures, bond lengths and charges. The other functionals' energies are single points on those structures, with hybrids only where the slab has a gap. A lower pose or path may exist, and only a few sorts of first reaction were searched.", "known_errors": "Such calculations failed our test of whether they predict a measured selectivity. A kinetic rule, which we fixed beforehand, turned their energies into a call of growth on one surface, on the other, or with no selectivity. It was right for 22 of 50 published cases (44%), where always saying “no selectivity” is right for 25. Of the 25 selective cases it got 6 and had 3 backwards, and it called 9 of the other 25 selective. Where all the functionals agreed it was right for 19 of 38. On 24 further cases it got 11, as does that same guess. This tests the slabs, the energies and that rule together, and says nothing of any one energy's accuracy. The simpler comparisons of rates that are given here weren't tested themselves, and neither they nor the methods' agreement should be read as a forecast of whether or where a film grows. Each surface is one small, ideal patch, which is taken to stay as it is. A rate is that of the most reactive site that was found, however scarce, so a face with few such sites can seem as reactive as one with many. Steps, grain boundaries, dirt, later reactions, the precursor's decomposition in the gas and the growth of nuclei are left out, so a ratio of first steps' rates isn't a film's selectivity. This method's transition states missed our check against measurements: r²SCAN+rVV10 put 18 of 19, mostly of small molecules on silicon and metals, lower against the gas than experiments do, and was off by 0.38 eV on average (76% of their mean size, or 3.7 decades in a rate at 250 °C), and rev-vdW-DF2 by 0.30 eV (59%). A second check judged r²SCAN+rVV10's mean errors by pass marks that we fixed beforehand. Its measurements are mostly of small molecules, and its desorptions mostly of weakly bound ones, near 200 K. The 55 free-energy barriers to desorption from metals were 22% off, mostly too high, which passes, but is no better than guessing one value for all (rev-vdW-DF2 was 30% off, mostly too low, and misses). Without Au and Ag r²SCAN+rVV10's error is 32%, which would miss. The 31 on bare oxides and graphite were 18% off, which passes (rev-vdW-DF2 was 29% off, and misses). The 20 prefactors of desorption were 1.5 decades off, mostly too high, which only just passes, but is no better than guessing one value for all. The 16 free-energy barriers to a first reaction on metals were 26% off, mostly too low, which misses (rev-vdW-DF2 was 26% off, mostly too low, and misses). The 14 free-energy barriers to a layer's decomposition on metals were 51% off, mostly too high, which misses, and is no better than guessing one value for all (rev-vdW-DF2 was 50% off, and misses). The worst was four times too high, in a perfect layer that left its fragments no free site, and 3 more layers gave no value. The 10 chances that a precursor reacts at a collision were 4.2 decades off, too high in 8, which misses, and is no better than guessing one value for all (rev-vdW-DF2 was 4.0 decades off, too high in 8, and misses). About half of those references are our estimates from the dose that saturates a face, whereas the calculation is for its best site. The 12 chances that H₂ or CH₄ reacts at a collision with a metal were 1.6 decades off, too high in 12, which passes (rev-vdW-DF2 was 1.0 decades off, too high in 10, and passes). The 43 full layers' densities were 27% off, which misses. On metals the outcome was right for 42 of 43 molecules that react on heating, and 18 of 27 that leave whole, which misses. Another 5 of its slowest cases hadn't ended. No rate was checked for a precursor of Mo, Ru or Hf, on a native oxide, or for any precursor on a layer. The dried SiO₂ slab isn't in its lowest form. The values here count from the slab as it was prepared, unless they say otherwise. ", "definitions": "Energies are electronic ones, in eV, with no zero-point term. A binding energy, a top and a reaction energy count from the surface and the molecule apart, and are negative where they lie lower. A reaction's top is its highest saddle, or what stands in for one, and its products may lie higher still. Its barrier is that top above the whole molecule's bound state, as it's given. No barrier was searched between that state and the gas or a path's start, so the desorption barrier is taken as the binding's size. A reaction's values are those of the site where its path was followed, and its product may lie lower at another. A table of the fastest reaction's rates takes each method's own fastest at each temperature. A star marks what is bound to the surface, and ·H a molecule or ligand that has taken up a hydrogen.", "rates": {"about": "Rates are by transition-state theory, from each named method's energies on r²SCAN+rVV10's structures, with a value for each temperature. The spread is the range of the methods' logarithms. rev-vdW-DF2 and optB88-vdW are close kin, so their agreement shows little. Gases are ideal, with their translation, rigid rotation, symmetry number and spin. Calculated vibrations are r²SCAN+rVV10's harmonic ones, of the whole molecule and of the surface's light atoms that it engages. A small imaginary one counts as real, and any under 50 cm⁻¹ is raised to that. Estimated vibrations come from a rule of ours, which turns a gas's rigid motions into soft vibrations and is fitted to calculated ones, so their prefactors are only typical ones. On 919 calculated states, most of them outside that fit, it misses the free energy's thermal part by 12% on average (about 13-fold in a rate at 280 °C), and by far more with bulky ligands, so it's shifted to match a like calculated state where there is one. Every site is taken to cover 0.2 nm², to match the calculated one, to ignore its neighbours and to trap each molecule that strikes it while it's empty. Desorption follows from that by detailed balance. “At once” marks a constant over kT/h, about 10¹³ s⁻¹, where this theory fails and no spread is given. A reaction's rate is how fast an unreacted site is converted for good, if that were its only reaction. A product can fall back until its by-product leaves, or until a further step uses it up, which is assumed to take a second. Only the time that a site spends unreacted is counted, so a rate can exceed that step's. A reaction with no barrier, whose product lies below the bound molecule, is taken straight from the gas, with no wait as that molecule, so its rate is an upper limit. An H atom that splits off an arriving molecule on a metal is assumed not to return. The rate includes the wait for a molecule, so it can't exceed the collisions, and methods that all reach that limit may still differ on the barrier. Tunnelling, other conformers and a weakly bound molecule's free gliding are left out, so the spread isn't the whole error. These are single steps on an ideal face, and not rates of growth.", "celsius": [150, 250, 350], "pressures_Pa": {"precursor": 10}}, "surfaces": {"Cu(111)": {"is": "bare Cu(111)", "work_function_eV": {"r²SCAN+rVV10": 4.94}}, "dried SiO₂": {"is": "dried amorphous SiO₂, with strained, exposed Si and 1.4 free OH per nm²", "note": "This is one patch of 1.5 nm² of one glass, whose sites differ from each other and from other patches'. It has strained small rings, and hollows about 5 Å deep. Its two silanols are a vicinal pair, with no hydrogen bond. One top Si is strongly flattened, and may be unusually reactive.", "slab's_band_edges_from_the_vacuum_eV": {"r²SCAN+rVV10": {"highest_filled": -8.0, "lowest_empty": -2.2}, "HSE06-D3(BJ)": {"highest_filled": -8.93, "lowest_empty": -2.02}}}}, "precursor_on_the_clean_surfaces": {"Cu(111)": {"cell": "1.48 nm², 108 atoms before the gas, 3×3 k-points and 510 eV", "whole_molecule": {"held_by": "3 bonds between its Hf and the face's Cu and 2 bonds between its N and the face's Cu", "shortest_distances_Å": {"its Hf to the face's Cu": 3.02, "its N to the face's Cu": 2.22}, "its_most_stretched_bond": "Hf–N, by 4%", "bader_charge_of_the_bound_molecule_e": 0.11, "binding_energy_eV": {"r²SCAN+rVV10": -1.93, "rev-vdW-DF2": -1.32, "optB88-vdW": -1.54, "spread": "0.61 eV (32%)"}, "vibrations": "calculated", "desorption": {"log10_prefactor_per_second_at_250_C": 21.7, "log10_rate_constant_per_second": {"r²SCAN+rVV10": [-0.3, 3.9, 6.7], "rev-vdW-DF2": [6.9, 11.6], "optB88-vdW": [7.7, 9.9]}}}, "fastest_reaction_by_r²SCAN+rVV10_at_250_C": {"equation": "Hf(NEtMe)₄ → C₁₂H₃₁HfN₄* + H*, by C–H scission", "doubts": ["Some of these results are doubtful; see the notes after them."], "sort": "scission of one of its C–H bonds", "lengths_at_its_top_Å": {"C–H, parting": 1.64}, "bader_charge_of_the_gas's_atoms_at_its_end_e": 0.3, "barrier_eV": {"r²SCAN+rVV10": 0.6, "rev-vdW-DF2": 0.56, "optB88-vdW": 0.61, "spread": "0.05 eV (8%)"}, "top_eV": {"r²SCAN+rVV10": -1.33, "rev-vdW-DF2": -0.76, "optB88-vdW": -0.93, "spread": "0.57 eV (43%)"}, "reaction_energy_eV": {"r²SCAN+rVV10": -1.64, "rev-vdW-DF2": -1.05, "optB88-vdW": -1.23, "spread": "0.59 eV (36%)"}, "vibrations": "calculated and estimated", "log10_prefactor_per_second_at_250_C": 13.6, "notes_on_the_results": {"doubts": ["By r²SCAN+rVV10 at 250 °C its H could return within a second, so its rate holds only if that H is carried off."]}}, "log10_rate_of_the_fastest_reaction_per_site_per_second": {"r²SCAN+rVV10": [4.1, 4.1, 4.0], "rev-vdW-DF2": [4.1, 3.6, 2.6], "optB88-vdW": [4.1, 4.0]}, "other_reactions": [{"equation": "Hf(NEtMe)₄ → Hf(NEtMe)₃* + NEtMe*", "doubts": ["Some of these results are doubtful; see the notes after them."], "r²SCAN+rVV10": {"top_eV": -1.52, "reaction_energy_eV": -2.09}, "notes_on_the_results": {"doubts": ["At 250 °C its product mostly falls back.", "Its reaction energy is that of a lower form of the product, to which no way was calculated."]}}]}, "dried SiO₂": {"cell": "1.45 nm², 95 atoms before the gas, 1×1 k-points and 540 eV", "whole_molecule": {"held_by": "1 bond between its Hf and the face's O and 2 bonds between its N and the face's Si", "shortest_distances_Å": {"its Hf to the face's O": 2.05, "its N to the face's Si": 1.84}, "its_most_stretched_bond": "Hf–N, by 17%", "bader_charge_of_the_bound_molecule_e": 0.02, "binding_energy_eV": {"rev-vdW-DF2": -3.34, "optB88-vdW": -3.74, "HSE06-D3(BJ)": -3.75, "ωB97M-V": -3.89}, "vibrations": "calculated", "desorption": {"log10_prefactor_per_second_at_250_C": 24.0, "log10_rate_constant_per_second": {"rev-vdW-DF2": [-13.1, -6.0, -1.2], "optB88-vdW": [-17.8, -9.8, -4.4], "HSE06-D3(BJ)": [-18.0, -10.0, -4.5], "ωB97M-V": [-19.6, -11.3, -5.6]}}}, "fastest_reaction_by_r²SCAN+rVV10_at_250_C": {"equation": "Hf(NEtMe)₄ → Hf(NEtMe)₃* + NEtMe*, with further changes of bonds, opening one of the face's Si–O bonds", "doubts": ["Some of these results are doubtful; see the notes after them."], "sort": "scission of its Hf–NEtMe bond", "bader_charge_of_the_gas's_atoms_at_its_end_e": -0.02, "reaction_energy_eV": {"r²SCAN+rVV10": -6.01, "rev-vdW-DF2": -5.46, "optB88-vdW": -6.07, "HSE06-D3(BJ)": -6.1, "ωB97M-V": -6.21, "spread": "0.75 eV (12%)"}, "vibrations": "calculated", "notes_on_the_results": {"doubts": ["No barrier was found on the path to its product, so its rate is an upper limit.", "Its path starts from a shallow minimum 0.90 eV above the bound molecule in r²SCAN+rVV10, so a molecule that has settled needs at least that much.", "Bonds other than its own changed too, and the energies include that.", "Its reaction energy is that of a lower form of the product, to which no way was calculated."]}}, "log10_rate_of_the_fastest_reaction_per_site_per_second": {"r²SCAN+rVV10": [4.1, 4.1, 4.0], "rev-vdW-DF2": [4.1, 4.1, 4.0], "optB88-vdW": [4.1, 4.1, 4.0], "HSE06-D3(BJ)": [4.1, 4.1, 4.0], "ωB97M-V": [4.1, 4.1, 4.0], "spread": [0.0, 0.0, 0.0]}, "other_reactions": [{"equation": "O–H* + Hf(NEtMe)₄ → O–Hf(NEtMe)₃* + HNEtMe", "r²SCAN+rVV10": {"reaction_energy_with_the_by_product_in_the_gas_eV": -1.71}, "notes_on_the_results": {"doubts": ["No barrier was found."]}}]}}, "comparison": {"about": "These are calculated steps on ideal slabs, and no forecast of whether or where a film grows, even where the methods agree. A rule that we built on such steps called 22 of 50 published cases of selective deposition rightly (44%), where always saying “no selectivity” gets 25. What follows comes from the same states as the rates above. The precursor's uptake is how often an empty site gains it for at least a second. Where the bound molecule stays that long, every collision is assumed to count, less any that a calculated saddle before that state turns back. Otherwise it's the collisions times the chance of its likeliest reaction that leaves its central atom there. It has a range where a product can fall back or carry that atom off, or where the whole molecule, if it ignored its neighbours, would fill most sites but leaves within a second, as the further step that uses that state up takes a second or no time. Where r²SCAN+rVV10 has a by-product leave within that second, its calculated exit is the further step, and gives no range.", "log10_of_the_precursor's_uptake_on_Cu(111)_over_that_on_dried SiO₂": {"r²SCAN+rVV10": [0.0, 0.0, 0.0], "rev-vdW-DF2": [0.0, -0.4, -1.5], "optB88-vdW": [0.0, 0.0, -0.3], "spread": [0.0, 0.4, 1.5]}, "at_250_C": "By r²SCAN+rVV10, on Cu(111) the precursor is taken up by reacting (Hf(NEtMe)₄ → C₁₂H₃₁HfN₄* + H*, by C–H scission), at about 10^4 s⁻¹. On Cu(111) that holds only if the H that it loses doesn't return. On dried SiO₂ the precursor binds by 3.7 eV and stays, and is assumed to be taken up at every collision, which is an upper limit, as any barrier on its way in is left out. Its calculated uptake is within tenfold on the two by all 3 methods. It's over 1 s⁻¹ on both by all 3 methods."}, "run_times": {"about": "Measured hours of all the calculations that this pair draws on, most of which other records share. A card is a GPU.", "programs": ["dft", "dft", "PET-MAD-S 1.6.0", "dft-python", "simple-dftd3 1.7"], "r²SCAN+rVV10": {"core_hours": 1331.64}, "rev-vdW-DF2": {"core_hours": 57.27}, "optB88-vdW": {"core_hours": 52.73}, "HSE06-D3(BJ)": {"core_hours": 13.99}, "ωB97M-V": {"core_hours": 49.34, "card_hours": 0.01}, "searches, and other runs": {"core_hours": 235.43, "card_hours": 0.11}}}